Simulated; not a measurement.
{"property": "capture of carriers at a defect's level", "host": "wurtzite AlN", "formula": "AlN", "space_group": "P6_3mc", "defect": "Ni on a site of Al", "symbol": "Ni_Al", "level": "(0/-1)", "series": ["Capture at the levels of Ni_Al in wurtzite AlN", "Capture at the (0/-1) level of Ni_Al in wurtzite AlN, alone and with a neighbouring defect", "Capture at the (0/-1) level of defects on a site of Al in wurtzite AlN", "Capture at the (0/-1) level of Ni on a cation's site, in several hosts"], "method": "Every value is calculated by DFT, and not measured, in our plane-wave PAW DFT code. Each is under its method's name: the screened hybrid HSE06; DD-r²SCAN, which is r²SCAN with a share of 1/ε∞ = 0.236 of unscreened exact exchange; the middle-range hybrid HISS; or plain r²SCAN, whose gap is too narrow. The cell has 160 sites, on r²SCAN's lattice, with one mean-value k-point and smooth cutoffs centred on 480 eV (HSE06 and HISS) and 510 eV (DD-r²SCAN and r²SCAN). Each charge's start came from a search of many sites, shapes and spins in r²SCAN and HSE06. HSE06 relaxed those starts. To find two states that a downhill path joins, one charge's structure is then given the other charge and relaxed. Each method relaxed both states at those spins, and followed each along the line through the minima, with closed shells kept unpolarised. Lower electronic states were searched for at both minima's structures, and not at the other points. The points take a looser SCF tolerance than the default, which moved a test's energy by under 0.2 meV. Where the carrier leaves its orbital on the defect, the difference of the two curves is extended as a straight line. Levels have Kumagai and Oba's correction (Phys. Rev. B 89, 195205), and count from that method's own band edges. The ions beyond the cell are added, as a second vibration that a point charge displaces, to the relaxation energies, Huang–Rhys factors, light, barriers and cross-sections. Cross-sections follow Alkauskas, Yan and Van de Walle (Phys. Rev. B 90, 075202), on each method's anharmonic curves. All take HSE06's electron–phonon coupling with the bands within 26 meV of the edge, uncorrected for the cell's charge, and a point charge's Sommerfeld factor at HSE06's harmonic mean mass. That analysis is by our own code. There is no spin–orbit coupling, dispersion term, vibrational entropy or narrowing of the gap by vibrations.", "lab_check": {"result": "This kind missed most of the marks that were set before it was compared with measurements. Only its levels passed. The figures are HSE06's, mostly for Si, Ge and GaN, and no gate oxide or silicon nitride was checked.", "levels": "Passed in HSE06 and DD-r²SCAN, and missed in the other two. 55 of 57 were found, and missed by 0.13 eV on average (10% of the gap), and by up to 0.67. DD-r²SCAN's missed by 0.13, HISS's by 0.18 and r²SCAN's by 0.28. Differences within a host missed by 0.14 eV, which is 90% of their mean size, though those over 0.2 eV had the right sign in 93% of pairs. The only three in oxides (Ga₂O₃ and ZnO) were all about 0.4 eV too shallow (34 to 71% of their depth). HSE06's gaps of GaN and AlN are 8% too narrow, and the other hybrids' 5 to 16% too wide. Oxides' gaps may be further off.", "relaxation_energies": "Missed. 20 were too large by 0.17 eV on average (53% of the measured mean), as an offset and not a factor, and the other hybrids' were larger still. In GaN about 0.07 eV of that comes from how the measured ones are defined. Changes within a host were good to 28%, and those over 0.1 eV had the right sign in 96% of pairs. Ten phonon energies were 37% too low, largely as they leave out the ions beyond the cell.", "light": "Missed. All 16 energies were too low, by 0.45 eV on average (17%; DD-r²SCAN's missed by 12% and HISS's by 11%) and by up to 1.3 in ZnO, though changes over 0.2 eV within a host all had the right sign. Ten widths in GaN were within 11% on average, but their order was unreliable.", "cross_sections": "Missed badly. 30 of 44 got a value. The 16 that release under three times their relaxation energy were off by a median factor of 10, and by up to 10⁵. The other 14 were off by a median factor of about 6,000, and by up to 10¹⁰ or more, nearly all too low, as were all 7 at attractive centres.", "barriers": "Missed. The cross-sections' own had a value for only 11, which missed by 0.02 eV on average, or as much as their size. Of the 16 classical barriers on the curves, 8 were under 0.1 eV, and the rest were 0.12 to 2.3 eV. So a high barrier or a small cross-section here doesn't show that the real capture is slow."}, "known_error": "A random sample, of 69 levels of 25 defects, was repeated in HSE06 in a cell about twice as large, at one k-point. In gaps over 2 eV the levels moved by 0.3% of the gap on average, the relaxation energies by 1.5% of their mean and the barriers by 5% of theirs. In narrower gaps those were 1.3%, 7% and 27%, the last mostly in a few cases. Cross-sections typically moved under twofold, but at worst by over 10⁵ (in Ge). By the later, fuller set of those repeats, about one in nine distances between the minima, and one in seven Huang–Rhys factors, moved by 10% or more. Searching 26 crossings in all coordinates changed their barriers by about 20% of their mean, and lowered 5 by over 0.1 eV. In a small cell, VASP's HSE06 repeated 172 sums of the two relaxation energies to 0.3% of their mean in the wider gaps, and to 0.5% in the narrower. In one more it ended in another electronic state, and was 55% higher. A barrier that rests on an extended curve is rough. Searching 47 defects again, with three times the random moves, found a state that was over 0.1 eV lower at 5 of their 154 stable charges (3%), all in oxides.", "definitions": "Q is the mass-weighted distance along the straight line from the higher charge's minimum (x = 0) to the lower's (x = 1). A charge's relaxation energy is its energy at the other's structure above its own minimum. Its phonon energy is from the cell's curvature along Q about that minimum, and its Huang–Rhys factor counts the phonons in its relaxation. A barrier on the curves is the least classical energy at which the two states meet, with the carrier at its band's edge. Tunnelling or a crossing off the line can make a real activation energy far lower, and a repulsive centre's field adds to it. Marcus's is (released − λ)²/4λ, for the mean relaxation energy λ, where the two are within twofold. A capture is inverted if it releases more than the final charge's relaxation energy. Light's energies are vertical ones, between the level and that band's edge. They're given where they lie in the gap and both charges keep the carrier on the defect, and don't show that it glows. A width is at half height, for a Gaussian. It takes one vibration along the line for all those in the cell, and so is narrower than they would give wherever soft and stiff ones both take part. A cross-section is for direct capture by many phonons alone, into one final structure, and is the coefficient over √(3kT/m), with the density-of-states mass. It leaves out capture through excited or hydrogen-like states, other vibrations, Auger capture and light, so a real one can be far larger. The carrier is taken to be in its band, though many oxides trap holes by themselves. A host's atom between the sites, with an empty site beside it, has sometimes just swung aside by about 1 Å, with its bonds whole. A small v is a vacancy.", "band_gap_eV": {"HSE06": 5.59, "DD-r²SCAN": 6.65, "HISS": 6.62, "r²SCAN": 4.91}, "level_above_valence_band_eV": {"HSE06": 2.21, "DD-r²SCAN": 2.51, "HISS": 2.34, "r²SCAN": 2.02}, "distance_between_the_minima_u½Å": {"HSE06": 0.86, "DD-r²SCAN": 0.89, "HISS": 0.87, "r²SCAN": 0.84}, "longest_move_of_an_atom_Å": {"HSE06": 0.12, "DD-r²SCAN": 0.12, "HISS": 0.12, "r²SCAN": 0.11}, "part_of_each_relaxation_energy_from_ions_beyond_the_cell_eV": 0.2, "states": [{"charge": 0, "net_spin_μB": 3, "structure_in_HSE06": "One Ni lies on a 4-fold site of Al, with 4 N at 1.93 to 1.95 Å.", "relaxation_energy_eV": {"HSE06": 0.66, "DD-r²SCAN": 0.72, "HISS": 0.73, "r²SCAN": 0.58}, "phonon_energy_meV": {"HSE06": 74, "DD-r²SCAN": 76, "HISS": 79, "r²SCAN": 68}, "Huang_Rhys_factor": {"HSE06": 8.0, "DD-r²SCAN": 8.6, "HISS": 8.5, "r²SCAN": 7.4}}, {"charge": -1, "net_spin_μB": 2, "structure_in_HSE06": "One Ni lies on a 4-fold site of Al, with 4 N at 2.01 to 2.03 Å.", "relaxation_energy_eV": {"HSE06": 0.68, "DD-r²SCAN": 0.74, "HISS": 0.76, "r²SCAN": 0.61}, "phonon_energy_meV": {"HSE06": 73, "DD-r²SCAN": 74, "HISS": 77, "r²SCAN": 68}, "Huang_Rhys_factor": {"HSE06": 8.4, "DD-r²SCAN": 9.1, "HISS": 9.0, "r²SCAN": 7.7}}], "electron_capture": {"reaction": "Ni_Al(0) + e⁻ → Ni_Al(-1)", "centre": "neutral", "energy_released_eV": {"HSE06": 3.38, "DD-r²SCAN": 4.13, "HISS": 4.28, "r²SCAN": 2.89}, "barrier_rests_on_an_extended_curve_in": "HSE06, DD-r²SCAN, HISS and r²SCAN", "barrier_on_the_curves_eV": {"HSE06": "over 2.5", "DD-r²SCAN": "over 2.5", "HISS": "over 2.5"}, "Marcus's_barrier_eV": {"HSE06": "over 2.5", "DD-r²SCAN": "over 2.5", "HISS": "over 2.5", "r²SCAN": 2.2}, "emitted_light_eV": {"HSE06": 2.7, "DD-r²SCAN": 3.39, "HISS": 3.52, "r²SCAN": 2.28}, "its_width_at_0_K_eV": {"HSE06": 0.57, "DD-r²SCAN": 0.6, "HISS": 0.61, "r²SCAN": 0.53}, "absorbed_light_that_frees_the_carrier_eV": {"HSE06": 4.04, "DD-r²SCAN": 4.85, "HISS": 5.01, "r²SCAN": 3.47}, "doubts_on_the_cross_section": "In HSE06 the capture releases over three times its relaxation energy, where one vibration gives far too little, and other routes usually take over.", "direct_multiphonon_cross_section_at_300_K_cm²": {"HSE06": "under 1e-24", "DD-r²SCAN": "under 1e-24", "HISS": "under 1e-24", "r²SCAN": "under 1e-24"}, "in_HSE06": {"coupling_eV_per_u½Å": 0.0055, "coupling_taken_at": "Ni_Al(-1)", "Sommerfeld_factor_at_300_K": 1.0}}, "hole_capture": {"reaction": "Ni_Al(-1) + h⁺ → Ni_Al(0)", "centre": "attractive", "energy_released_eV": {"HSE06": 2.21, "DD-r²SCAN": 2.51, "HISS": 2.34, "r²SCAN": 2.02}, "barrier_rests_on_an_extended_curve_in": "DD-r²SCAN", "Marcus's_barrier_eV": {"HSE06": 0.88, "DD-r²SCAN": 1.09, "HISS": 0.85, "r²SCAN": 0.85}, "emitted_light_eV": {"HSE06": 1.55, "DD-r²SCAN": 1.79, "HISS": 1.61, "r²SCAN": 1.43}, "its_width_at_0_K_eV": {"HSE06": 0.55, "DD-r²SCAN": 0.57, "HISS": 0.58, "r²SCAN": 0.51}, "absorbed_light_that_frees_the_carrier_eV": {"HSE06": 2.9, "DD-r²SCAN": 3.26, "HISS": 3.1, "r²SCAN": 2.63}, "doubts_on_the_cross_section": "In HSE06 the capture releases over three times its relaxation energy, where one vibration gives far too little, and other routes usually take over. The coupling is that of one of several orbitals of nearly the same energy, so the carrier's own may differ. An attractive centre often captures much faster through its hydrogen-like states.", "direct_multiphonon_cross_section_at_300_K_cm²": {"HSE06": 1.6e-21, "DD-r²SCAN": 1e-22, "HISS": 1.9e-21, "r²SCAN": 2.8e-21}, "its_range_among_the_hybrids_in_decades": 1.3, "in_HSE06": {"coupling_eV_per_u½Å": 0.0033, "coupling_taken_at": "Ni_Al(0)", "Sommerfeld_factor_at_300_K": 16.0, "coefficient_at_300_K_cm³_per_s": 1.5e-14, "cross_section_cm²": {"150 K": 2e-21, "450 K": 2.6e-21}, "its_activation_energy_near_300_K_eV": 0.01}}, "agreement_between_methods": {"the_level_lies": {"in the gap's lower half": "HSE06, DD-r²SCAN, HISS and r²SCAN"}, "the_lower_barrier_on_the_curves_is": {"the hole's": "HSE06, DD-r²SCAN, HISS and r²SCAN"}, "the_electron's_capture_is": {"inverted": "HSE06, DD-r²SCAN, HISS and r²SCAN"}, "the_hole's_capture_is": {"inverted": "HSE06, DD-r²SCAN, HISS and r²SCAN"}, "range_of_λ_among_the_hybrids_as_percent_of_its_mean": 10}, "atoms_in_HSE06": {"orbital_that_takes_the_carrier": "By Löwdin's projections at x = 0.5 and one k-point, which can make like atoms differ, it has 63% on Ni1 (mostly d), 17% on N3 (mostly p) and 5% on N1 (mostly p), and 1% on the half of the atoms that is furthest from the defect.", "bonds_and_near_distances_that_change_most_Å_from_0_to_-1": ["N3–Ni1 1.930 → 2.016", "N4–Ni1 1.946 → 2.030", "N2–Ni1 1.929 → 2.009", "N1–Ni1 1.929 → 2.009", "Al2–N1 1.884 → 1.835", "Al1–N2 1.884 → 1.836"], "columns": "atom | place at x = 0, in Å from the defect's middle | move to x = 1, in Å | moments at x = 0 and 1, in μB | Bader charges likewise", "nearest_atoms": ["Ni1 | 0.00 0.00 0.00 | 0.00 0.03 -0.01 | 1.97 1.68 | 1.26 1.07", "N1 | 1.59 -0.92 -0.60 | 0.06 -0.05 -0.01 | 0.19 0.05 | -2.18 -2.31", "N2 | -1.59 -0.92 -0.60 | -0.05 -0.04 -0.01 | 0.19 0.05 | -2.18 -2.31", "N3 | 0.00 1.83 -0.60 | 0.00 0.12 -0.02 | 0.19 0.04 | -2.18 -2.33", "N4 | 0.00 0.00 1.95 | 0.00 0.00 0.07 | 0.18 0.06 | -2.19 -2.31", "Al1 | -1.55 -2.70 0.01 | 0.00 0.01 0.00 | 0.01 0.00 | 2.48 2.48", "Al2 | 1.55 -2.70 0.01 | 0.00 0.01 0.00 | 0.01 0.00 | 2.48 2.48"]}, "curves_in_HSE06": {"columns": "x | Q in u½Å | the cell's energy in eV above its own minimum, of Ni_Al(0) | of Ni_Al(-1). Brackets mark a point that the curve leaves out, as one charge's electrons are changing their state there or before it, and a dash one that wasn't obtained.", "points": ["-2.19 | -1.88 | 2.613 | –", "-1.63 | -1.40 | 1.411 | –", "-1.09 | -0.93 | 0.611 | –", "-0.54 | -0.46 | 0.147 | (1.150)", "0.00 | 0.00 | 0.000 | 0.483", "0.25 | 0.21 | 0.030 | 0.269", "0.50 | 0.43 | 0.118 | 0.119", "0.75 | 0.64 | 0.263 | 0.029", "1.00 | 0.86 | 0.461 | 0.000", "1.54 | 1.32 | 1.069 | 0.136", "2.15 | 1.84 | 2.004 | 0.592", "2.78 | 2.38 | 3.245 | 1.390", "3.46 | 2.96 | (4.636) | 2.588"]}, "host_crystal": {"primitive_cell_Å": ["3.1071 0.0000 0.0000", "-1.5536 2.6908 0.0000", "0.0000 0.0000 4.9789"], "supercell_matrix": [[-4, 0, 0], [1, -2, 2], [2, 5, 0]], "nearest_image_Å": 12.4, "means_over_directions_in_r²SCAN": {"optical_permittivity": 4.24, "static_permittivity": 8.23, "mean_longitudinal_optical_phonon_meV": 113}, "masses_of_one_band_and_valley_in_HSE06": {"electron": {"density_of_states": 0.3, "harmonic_mean": 0.3}, "hole": {"density_of_states": 1.6, "harmonic_mean": 0.64}}}, "run_times": ["HSE06 relaxation and search for lower electronic states in our DFT code, 3 runs (160 atoms): 19 to 51 s each on one H200.", "HSE06 in our DFT code: both charges' relaxations, the points of both curves, and the searches for lower electronic states (160 atoms): 245 s on one H200.", "HSE06 relaxation of the perfect supercell, and band edges in the primitive cell, in our DFT code (160 atoms): 16 s on one H200.", "HSE06 electron–phonon couplings with the band edges in our DFT code (160 atoms): 106 s on one H200.", "DD-r²SCAN in our DFT code: both charges' relaxations, the points of both curves, and the searches for lower electronic states (160 atoms): 252 s on one H200.", "DD-r²SCAN relaxation of the perfect supercell, and band edges in the primitive cell, in our DFT code (160 atoms): 17 s on one H200.", "HISS in our DFT code: both charges' relaxations, the points of both curves, and the searches for lower electronic states (160 atoms): 260 s on one H200.", "HISS relaxation of the perfect supercell, and band edges in the primitive cell, in our DFT code (160 atoms): 34 s on one H200.", "r²SCAN in our DFT code: both charges' relaxations, the points of both curves, and the searches for lower electronic states (160 atoms): 448 s on 32 vCPUs (AMD EPYC).", "r²SCAN relaxation of the perfect supercell, and band edges in the primitive cell, in our DFT code (160 atoms): 12 s on one H200."]}